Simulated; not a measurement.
{"formula": "BaCu2(TeO3)2Cl2", "space_group": "P2_1", "property": "electric field gradients and quadrupole couplings", "method": {"name": "r²SCAN+U (U = 3 eV on Cu)", "program": "dft", "known_error": "In our tests on 74 crystals, none a known magnet or with a U, 83 quadrupole couplings lay typically 10% from the measured ones, but small ones can be far off, and in four salts with nearly degenerate d orbitals Fe's Mössbauer splittings were mostly 1.6 to 3 times too large."}, "notes": ["The gradients are for atoms at rest. Vzz is the tensor's principal value of largest size. A coupling is the size of eQVzz/h, for the isotope's tabulated quadrupole moment Q (Stone, IAEA, INDC(NDS)-0833, 2021). A site's number counts its element's sites in the structure's order.", "Spin–orbit coupling is left out, which can move the gradients at and beside Te. In our tests it moved some heavy elements' by next to nothing, and Bi's in Bi₂Se₃ by over half.", "The gradients are those of the magnetic state, whose order, uneven filling of the orbitals or slight distortion can give a site a gradient or an asymmetry that the structure's symmetry forbids. Where it makes a site's atoms differ, the largest is given. An NQR line leaves out the hyperfine field of that order, which would split it.", "The remaining notes are on the crystal's structure and ground state.", "In our tests on ten oxides and oxychlorides of divalent Cu, the gap in r²SCAN with a U missed measured ones by 0.4 eV on average, and was from 1.0 too narrow to 0.4 too wide.", "r²SCAN+U can choose the wrong magnetic order, or give one to a crystal that really has none."], "caution": "Some of these results are doubtful; see the notes after them.", "values": {"sites": {"Ba": {"Vzz_1e21_V_per_m2": -11.1, "asymmetry": 0.79, "isotope": "137Ba", "quadrupole_coupling_size_MHz": 63.1, "highest_NQR_line_MHz": 34.7}, "Cu1": {"Vzz_1e21_V_per_m2": -14.6, "asymmetry": 0.2, "Vzz_axis": "at 81° to its shortest bond (to O)", "isotope": "63Cu", "quadrupole_coupling_size_MHz": 77.9, "highest_NQR_line_MHz": 39.2}, "Cu2": {"Vzz_1e21_V_per_m2": -12.1, "asymmetry": 0.22, "Vzz_axis": "at 85° to its shortest bond (to O)", "isotope": "63Cu", "quadrupole_coupling_size_MHz": 64.3, "highest_NQR_line_MHz": 32.4}, "Te1": {"Vzz_1e21_V_per_m2": -45.0, "asymmetry": 0.06}, "Te2": {"Vzz_1e21_V_per_m2": -49.3, "asymmetry": 0.08}, "Cl1": {"Vzz_1e21_V_per_m2": -2.34, "asymmetry": 0.5, "isotope": "35Cl", "quadrupole_coupling_size_MHz": 4.63, "highest_NQR_line_MHz": 2.41}, "Cl2": {"Vzz_1e21_V_per_m2": 9.41, "asymmetry": 0.33, "isotope": "35Cl", "quadrupole_coupling_size_MHz": 18.6, "highest_NQR_line_MHz": 9.46}, "O1": {"Vzz_1e21_V_per_m2": 11.2, "asymmetry": 0.7, "isotope": "17O", "quadrupole_coupling_size_MHz": 6.92, "highest_NQR_line_MHz": 1.93}, "O2": {"Vzz_1e21_V_per_m2": 10.4, "asymmetry": 0.56, "isotope": "17O", "quadrupole_coupling_size_MHz": 6.42, "highest_NQR_line_MHz": 1.83}, "O3": {"Vzz_1e21_V_per_m2": 10.5, "asymmetry": 0.64, "isotope": "17O", "quadrupole_coupling_size_MHz": 6.48, "highest_NQR_line_MHz": 1.82}, "O4": {"Vzz_1e21_V_per_m2": 9.63, "asymmetry": 0.61, "isotope": "17O", "quadrupole_coupling_size_MHz": 5.96, "highest_NQR_line_MHz": 1.68}, "O5": {"Vzz_1e21_V_per_m2": -9.92, "asymmetry": 0.95, "isotope": "17O", "quadrupole_coupling_size_MHz": 6.14, "highest_NQR_line_MHz": 1.64}, "O6": {"Vzz_1e21_V_per_m2": 8.46, "asymmetry": 0.91, "isotope": "17O", "quadrupole_coupling_size_MHz": 5.24, "highest_NQR_line_MHz": 1.41}}}, "structure": {"cell": {"a": 7.452, "b": 7.487, "c": 8.291, "beta": 97.6}, "sites": [["Ba", "2a", 0.137, 0, 0.0688], ["Cu", "2a", 0.3095, 0.0287, 0.5981], ["Cu", "2a", 0.3604, 0.5014, 0.0873], ["Te", "2a", 0.1321, 0.3719, 0.3914], ["Te", "2a", 0.3427, 0.6517, 0.7673], ["Cl", "2a", 0.1146, 0.2572, 0.7629], ["Cl", "2a", 0.4495, 0.7317, 0.376], ["O", "2a", 0.1221, 0.845, 0.6317], ["O", "2a", 0.1542, 0.3878, 0.1678], ["O", "2a", 0.1862, 0.1267, 0.3985], ["O", "2a", 0.1989, 0.6638, 0.9409], ["O", "2a", 0.4466, 0.8857, 0.767], ["O", "2a", 0.4763, 0.0679, 0.0668]], "relaxed_in": "r²SCAN+U (U = 3 eV on Cu)", "starting_structure": "a calculated one from the Materials Project"}, "ground_state": {"method": "r²SCAN+U", "program": "dft", "energy_above_hull_meV_per_atom": 0, "magnetic_order": "ferrimagnetic"}, "notes_on_the_results": {"notes": ["By Löwdin's projections, Cu1's d orbitals hold 9.28 electrons, and dxy + dx²−y² − (dxz + dyz)/2 − dz² is −0.63, with z along the axis of Vzz; Cu2's d orbitals hold 9.27 electrons, and dxy + dx²−y² − (dxz + dyz)/2 − dz² is −0.64, with z along the axis of Vzz. These counts move charge from anions to cations, so they compare only between sites with like neighbours, and to about 0.03 electron. A positive imbalance makes Vzz more positive, but uneven p orbitals, which aren't counted, often outweigh it.", "Where the asymmetry is near 1, Vzz's sign and axis say little.", "The remaining notes are on the crystal's structure and ground state.", "Its opposed Cu moments are equal, as in an antiferromagnet, and it counts as ferrimagnetic only because no symmetry relates their sites.", "The electrons with a U may settle in several states, and this is the lowest that a search found in this cell."]}, "run_times": {"this_property": ["r²SCAN+U single point with electric field gradients (26 atoms, 96 k-points, spin-polarised): 84 s on 16 vCPUs (AMD EPYC).", "r²SCAN+U single point (26 atoms, 96 k-points, spin-polarised): 3.2 min on 16 vCPUs (AMD EPYC).", "Together these used 74 vCPU-minutes."]}}